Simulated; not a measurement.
{"property": "capture of carriers at a defect's level", "host": "β-Si₃N₄", "formula": "Si3N4", "space_group": "P6_3/m", "defect": "Ag on a site of Si", "symbol": "Ag_Si", "level": "(0/-1)", "series": ["Capture at the levels of Ag_Si in β-Si₃N₄", "Capture at the (0/-1) level of Ag_Si in β-Si₃N₄, alone and with a neighbouring defect", "Capture at the (0/-1) level of defects on a site of Si in β-Si₃N₄", "Capture at the (0/-1) level of Ag on a cation's site, in several hosts"], "method": "Every value is calculated by DFT, and not measured, in our plane-wave PAW DFT code. Each is under its method's name: the screened hybrid HSE06; DD-r²SCAN, which is r²SCAN with a share of 1/ε∞ = 0.248 of unscreened exact exchange; the middle-range hybrid HISS; or plain r²SCAN, whose gap is too narrow. The cell has 168 sites, on r²SCAN's lattice, with one mean-value k-point and smooth cutoffs centred on 480 eV (HSE06 and HISS) and 510 eV (DD-r²SCAN and r²SCAN). Each charge's start came from a search of many sites, shapes and spins in r²SCAN and HSE06. HSE06 relaxed those starts. To find two states that a downhill path joins, one charge's structure is then given the other charge and relaxed. Each method relaxed both states at those spins, and followed each along the line through the minima, with closed shells kept unpolarised. Lower electronic states were searched for at both minima's structures, and not at the other points. The points take a looser SCF tolerance than the default, which moved a test's energy by under 0.2 meV. Where the carrier leaves its orbital on the defect, the difference of the two curves is extended as a straight line. Levels have Kumagai and Oba's correction (Phys. Rev. B 89, 195205), and count from that method's own band edges. The ions beyond the cell are added, as a second vibration that a point charge displaces, to the relaxation energies, Huang–Rhys factors, light, barriers and cross-sections. Cross-sections follow Alkauskas, Yan and Van de Walle (Phys. Rev. B 90, 075202), on each method's anharmonic curves. All take HSE06's electron–phonon coupling with the bands within 26 meV of the edge, uncorrected for the cell's charge, and a point charge's Sommerfeld factor at HSE06's harmonic mean mass. That analysis is by our own code. There is no spin–orbit coupling, dispersion term, vibrational entropy or narrowing of the gap by vibrations.", "lab_check": {"result": "This kind missed most of the marks that were set before it was compared with measurements. Only its levels passed. The figures are HSE06's, mostly for Si, Ge and GaN, and no gate oxide or silicon nitride was checked.", "levels": "Passed in HSE06 and DD-r²SCAN, and missed in the other two. 55 of 57 were found, and missed by 0.13 eV on average (10% of the gap), and by up to 0.67. DD-r²SCAN's missed by 0.13, HISS's by 0.18 and r²SCAN's by 0.28. Differences within a host missed by 0.14 eV, which is 90% of their mean size, though those over 0.2 eV had the right sign in 93% of pairs. The only three in oxides (Ga₂O₃ and ZnO) were all about 0.4 eV too shallow (34 to 71% of their depth). HSE06's gaps of GaN and AlN are 8% too narrow, and the other hybrids' 5 to 16% too wide. Oxides' gaps may be further off.", "relaxation_energies": "Missed. 20 were too large by 0.17 eV on average (53% of the measured mean), as an offset and not a factor, and the other hybrids' were larger still. In GaN about 0.07 eV of that comes from how the measured ones are defined. Changes within a host were good to 28%, and those over 0.1 eV had the right sign in 96% of pairs. Ten phonon energies were 37% too low, largely as they leave out the ions beyond the cell.", "light": "Missed. All 16 energies were too low, by 0.45 eV on average (17%; DD-r²SCAN's missed by 12% and HISS's by 11%) and by up to 1.3 in ZnO, though changes over 0.2 eV within a host all had the right sign. Ten widths in GaN were within 11% on average, but their order was unreliable.", "cross_sections": "Missed badly. 30 of 44 got a value. The 16 that release under three times their relaxation energy were off by a median factor of 10, and by up to 10⁵. The other 14 were off by a median factor of about 6,000, and by up to 10¹⁰ or more, nearly all too low, as were all 7 at attractive centres.", "barriers": "Missed. The cross-sections' own had a value for only 11, which missed by 0.02 eV on average, or as much as their size. Of the 16 classical barriers on the curves, 8 were under 0.1 eV, and the rest were 0.12 to 2.3 eV. So a high barrier or a small cross-section here doesn't show that the real capture is slow."}, "known_error": "A random sample, of 69 levels of 25 defects, was repeated in HSE06 in a cell about twice as large, at one k-point. In gaps over 2 eV the levels moved by 0.3% of the gap on average, the relaxation energies by 1.5% of their mean and the barriers by 5% of theirs. In narrower gaps those were 1.3%, 7% and 27%, the last mostly in a few cases. Cross-sections typically moved under twofold, but at worst by over 10⁵ (in Ge). By the later, fuller set of those repeats, about one in nine distances between the minima, and one in seven Huang–Rhys factors, moved by 10% or more. Searching 26 crossings in all coordinates changed their barriers by about 20% of their mean, and lowered 5 by over 0.1 eV. In a small cell, VASP's HSE06 repeated 172 sums of the two relaxation energies to 0.3% of their mean in the wider gaps, and to 0.5% in the narrower. In one more it ended in another electronic state, and was 55% higher. A barrier that rests on an extended curve is rough. Searching 47 defects again, with three times the random moves, found a state that was over 0.1 eV lower at 5 of their 154 stable charges (3%), all in oxides.", "definitions": "Q is the mass-weighted distance along the straight line from the higher charge's minimum (x = 0) to the lower's (x = 1). A charge's relaxation energy is its energy at the other's structure above its own minimum. Its phonon energy is from the cell's curvature along Q about that minimum, and its Huang–Rhys factor counts the phonons in its relaxation. A barrier on the curves is the least classical energy at which the two states meet, with the carrier at its band's edge. Tunnelling or a crossing off the line can make a real activation energy far lower, and a repulsive centre's field adds to it. Marcus's is (released − λ)²/4λ, for the mean relaxation energy λ, where the two are within twofold. A capture is inverted if it releases more than the final charge's relaxation energy. Light's energies are vertical ones, between the level and that band's edge. They're given where they lie in the gap and both charges keep the carrier on the defect, and don't show that it glows. A width is at half height, for a Gaussian. It takes one vibration along the line for all those in the cell, and so is narrower than they would give wherever soft and stiff ones both take part. A cross-section is for direct capture by many phonons alone, into one final structure, and is the coefficient over √(3kT/m), with the density-of-states mass. It leaves out capture through excited or hydrogen-like states, other vibrations, Auger capture and light, so a real one can be far larger. The carrier is taken to be in its band, though many oxides trap holes by themselves. A host's atom between the sites, with an empty site beside it, has sometimes just swung aside by about 1 Å, with its bonds whole. A small v is a vacancy.", "band_gap_eV": {"HSE06": 5.77, "DD-r²SCAN": 6.95, "HISS": 6.62, "r²SCAN": 4.99}, "level_above_valence_band_eV": {"HSE06": 0.94, "DD-r²SCAN": 1.43, "HISS": 1.25, "r²SCAN": 0.6}, "distance_between_the_minima_u½Å": {"HSE06": 1.6, "DD-r²SCAN": 0.97, "HISS": 0.91, "r²SCAN": 1.68}, "longest_move_of_an_atom_Å": {"HSE06": 0.12, "DD-r²SCAN": 0.08, "HISS": 0.08, "r²SCAN": 0.13}, "part_of_each_relaxation_energy_from_ions_beyond_the_cell_eV": 0.21, "states": [{"charge": 0, "net_spin_μB": 3, "structure_in_HSE06": "One Ag lies on a 4-fold site of Si, with 4 N at 1.97 to 2.05 Å.", "relaxation_is_a_rough_one_from_an_extended_curve_in": "r²SCAN", "relaxation_energy_eV": {"HSE06": 0.56, "DD-r²SCAN": 0.63, "HISS": 0.69, "r²SCAN": 0.48}, "phonon_energy_meV": {"HSE06": 35, "DD-r²SCAN": 62, "HISS": 69, "r²SCAN": 30}, "Huang_Rhys_factor": {"HSE06": 12.0, "DD-r²SCAN": 8.4, "HISS": 8.6, "r²SCAN": 11.0}}, {"charge": -1, "net_spin_μB": 2, "structure_in_HSE06": "One Ag lies on a 4-fold site of Si, with 4 N at 2.02 to 2.08 Å.", "relaxation_energy_eV": {"HSE06": 0.61, "DD-r²SCAN": 0.73, "HISS": 0.78, "r²SCAN": 0.54}, "phonon_energy_meV": {"HSE06": 37, "DD-r²SCAN": 70, "HISS": 78, "r²SCAN": 32}, "Huang_Rhys_factor": {"HSE06": 13.0, "DD-r²SCAN": 9.0, "HISS": 8.8, "r²SCAN": 12.0}}], "electron_capture": {"reaction": "Ag_Si(0) + e⁻ → Ag_Si(-1)", "centre": "neutral", "energy_released_eV": {"HSE06": 4.83, "DD-r²SCAN": 5.52, "HISS": 5.37, "r²SCAN": 4.39}, "barrier_rests_on_an_extended_curve_in": "HSE06, DD-r²SCAN, HISS and r²SCAN", "barrier_on_the_curves_eV": {"HSE06": "over 2.5", "DD-r²SCAN": "over 2.5", "HISS": "over 2.5", "r²SCAN": "over 2.5"}, "Marcus's_barrier_eV": {"HSE06": "over 2.5", "DD-r²SCAN": "over 2.5", "HISS": "over 2.5", "r²SCAN": "over 2.5"}, "emitted_light_eV": {"HSE06": 4.22, "DD-r²SCAN": 4.79, "HISS": 4.6, "r²SCAN": 3.85}, "its_width_at_0_K_eV": {"HSE06": 0.48, "DD-r²SCAN": 0.59, "HISS": 0.63, "r²SCAN": 0.46}, "absorbed_light_that_frees_the_carrier_eV": {"HSE06": 5.39, "DD-r²SCAN": 6.15, "HISS": 6.07}, "doubts_on_the_cross_section": "In HSE06 the capture releases over three times its relaxation energy, where one vibration gives far too little, and other routes usually take over. The coupling along the line is very weak, as it is where symmetry forbids it, so other vibrations, or a band just past the edge, may carry the capture.", "direct_multiphonon_cross_section_at_300_K_cm²": {"HSE06": "under 1e-24", "DD-r²SCAN": "under 1e-24", "HISS": "under 1e-24", "r²SCAN": "under 1e-24"}, "in_HSE06": {"coupling_eV_per_u½Å": 0.0006, "coupling_taken_at": "Ag_Si(-1)", "Sommerfeld_factor_at_300_K": 1.0}}, "hole_capture": {"reaction": "Ag_Si(-1) + h⁺ → Ag_Si(0)", "centre": "attractive", "energy_released_eV": {"HSE06": 0.94, "DD-r²SCAN": 1.43, "HISS": 1.25, "r²SCAN": 0.6}, "barrier_rests_on_an_extended_curve_in": "HSE06, DD-r²SCAN, HISS and r²SCAN", "barrier_on_the_curves_eV": {"HSE06": 0.07, "r²SCAN": 0.01}, "Marcus's_barrier_eV": {"HSE06": 0.05, "DD-r²SCAN": 0.21, "HISS": 0.09, "r²SCAN": 0.0}, "emitted_light_eV": {"HSE06": 0.37, "DD-r²SCAN": 0.8, "HISS": 0.56}, "its_width_at_0_K_eV": {"DD-r²SCAN": 0.5}, "absorbed_light_that_frees_the_carrier_eV": {"HSE06": 1.55, "DD-r²SCAN": 2.16, "HISS": 2.03, "r²SCAN": 1.14}, "doubts_on_the_cross_section": "An attractive centre often captures much faster through its hydrogen-like states.", "direct_multiphonon_cross_section_at_300_K_cm²": {"HSE06": 9.2e-15, "DD-r²SCAN": 1.5e-16, "HISS": 1.4e-15, "r²SCAN": 3.2e-14}, "its_range_among_the_hybrids_in_decades": 1.8, "in_HSE06": {"coupling_eV_per_u½Å": 0.015, "coupling_taken_at": "Ag_Si(0)", "Sommerfeld_factor_at_300_K": 21.0, "coefficient_at_300_K_cm³_per_s": 1.1e-07, "cross_section_cm²": {"150 K": 1.5e-14, "450 K": 7.4e-15}, "its_activation_energy_near_300_K_eV": -0.02}}, "agreement_between_methods": {"the_level_lies": {"in the gap's lower half": "HSE06, DD-r²SCAN, HISS and r²SCAN"}, "the_lower_barrier_on_the_curves_is": {"the hole's": "HSE06, DD-r²SCAN, HISS and r²SCAN"}, "the_electron's_capture_is": {"inverted": "HSE06, DD-r²SCAN, HISS and r²SCAN"}, "the_hole's_capture_is": {"inverted": "HSE06, DD-r²SCAN, HISS and r²SCAN"}, "range_of_λ_among_the_hybrids_as_percent_of_its_mean": 22}, "atoms_in_HSE06": {"orbital_that_takes_the_carrier": "By Löwdin's projections at x = 0.5 and one k-point, which can make like atoms differ, it has 37% on N1 (mostly p), 15% on Ag1 (mostly d), 12% on N3 (mostly p) and 12% on N2 (mostly p), and 3% on the half of the atoms that is furthest from the defect.", "bonds_and_near_distances_that_change_most_Å_from_0_to_-1": ["N1–Ag1 1.969 → 2.077", "Si4–N1 1.736 → 1.673", "Si3–N1 1.735 → 1.676", "Si2–N3 1.665 → 1.639", "Si1–N2 1.665 → 1.639", "Si4–N5 1.719 → 1.742"], "columns": "atom | place at x = 0, in Å from the defect's middle | move to x = 1, in Å | moments at x = 0 and 1, in μB | Bader charges likewise", "nearest_atoms": ["Ag1 | 0.00 0.00 0.00 | -0.03 -0.12 0.00 | 0.76 0.65 | 0.94 0.90", "N1 | 0.37 1.93 -0.01 | 0.00 -0.01 0.00 | 0.67 0.34 | -1.64 -1.94", "N2 | -0.78 -0.68 1.73 | -0.04 0.07 0.06 | 0.25 0.15 | -2.01 -2.12", "N3 | -0.78 -0.68 -1.73 | -0.05 0.07 -0.06 | 0.26 0.15 | -2.01 -2.12", "N4 | 1.92 -0.72 0.00 | -0.02 -0.02 0.00 | 0.41 0.31 | -1.88 -1.97", "Si1 | 0.14 -0.08 2.98 | -0.01 0.02 0.02 | 0.02 0.01 | 3.20 3.20", "Si2 | 0.14 -0.08 -2.98 | -0.01 0.02 -0.02 | 0.02 0.01 | 3.20 3.20", "Si3 | -1.13 2.80 0.00 | 0.05 -0.03 0.00 | 0.04 0.03 | 3.19 3.19", "Si4 | 2.04 2.42 0.00 | -0.06 -0.04 0.00 | 0.04 0.02 | 3.19 3.20", "N5 | 1.82 4.13 0.00 | 0.00 -0.01 0.00 | 0.04 0.04 | -2.37 -2.37"]}, "curves_in_HSE06": {"columns": "x | Q in u½Å | the cell's energy in eV above its own minimum, of Ag_Si(0) | of Ag_Si(-1). Brackets mark a point that the curve leaves out, as one charge's electrons are changing their state there or before it, and a dash one that wasn't obtained.", "points": ["-2.50 | -4.01 | 2.619 | –", "-1.87 | -2.99 | 1.414 | –", "-1.24 | -2.00 | 0.610 | –", "-0.61 | -0.99 | 0.145 | (0.833)", "0.00 | 0.00 | 0.000 | 0.406", "0.25 | 0.40 | 0.023 | 0.229", "0.50 | 0.80 | 0.092 | 0.102", "0.75 | 1.20 | 0.204 | 0.026", "1.00 | 1.60 | 0.359 | 0.000", "1.58 | 2.54 | (0.831) | 0.143", "2.19 | 3.52 | – | 0.605", "2.81 | 4.51 | – | 1.404", "3.45 | 5.53 | – | 2.600"]}, "host_crystal": {"primitive_cell_Å": ["0.0000 0.0000 -2.9061", "3.8027 -6.5865 0.0000", "-7.6055 0.0000 0.0000"], "supercell_matrix": [[0, 2, 1], [0, 1, -1], [-4, -1, 0]], "nearest_image_Å": 13.2, "means_over_directions_in_r²SCAN": {"optical_permittivity": 4.02, "static_permittivity": 7.75, "mean_longitudinal_optical_phonon_meV": 130}, "masses_of_one_band_and_valley_in_HSE06": {"electron": {"density_of_states": 0.71, "harmonic_mean": 0.47}, "hole": {"density_of_states": 1.0, "harmonic_mean": 0.96}}}, "run_times": ["HSE06 relaxation and search for lower electronic states in our DFT code, 3 runs (168 atoms): 22 to 39 s each on one H200.", "HSE06 in our DFT code: both charges' relaxations, the points of both curves, and the searches for lower electronic states (168 atoms): 219 s on one H200.", "HSE06 relaxation of the perfect supercell, and band edges in the primitive cell, in our DFT code (168 atoms): 27 s on one H200.", "HSE06 electron–phonon couplings with the band edges in our DFT code (168 atoms): 128 s on one H100.", "DD-r²SCAN in our DFT code: both charges' relaxations, the points of both curves, and the searches for lower electronic states (168 atoms): 265 s on one H200.", "DD-r²SCAN relaxation of the perfect supercell, and band edges in the primitive cell, in our DFT code (168 atoms): 17 s on one H200.", "HISS in our DFT code: both charges' relaxations, the points of both curves, and the searches for lower electronic states (168 atoms): 272 s on one H200.", "HISS relaxation of the perfect supercell, and band edges in the primitive cell, in our DFT code (168 atoms): 37 s on one H200.", "r²SCAN in our DFT code: both charges' relaxations, the points of both curves, and the searches for lower electronic states (168 atoms): 450 s on 32 vCPUs (AMD EPYC).", "r²SCAN relaxation of the perfect supercell, and band edges in the primitive cell, in our DFT code (168 atoms): 12 s on 32 vCPUs (AMD EPYC)."]}